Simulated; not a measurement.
{"formula": "KBiMnCl6", "space_group": "P-31c", "property": "band gap", "method": {"name": "HSE06, without phonons or spin–orbit coupling, but for the values that name the coupling", "program": "dft", "known_error": "In our tests on 44 magnetic insulators of 3d metals, HSE06 missed the measured gap, mostly an edge of absorption, by 0.7 eV on average, and was usually too wide."}, "notes": ["The least direct gap is taken within one spin.", "HSE06's band edges were sought on its k-mesh, at points where the ground state's bands lie at or near their edges, and where its own levels pointed to a narrower gap. So a place that symmetry doesn't fix is usually taken from those bands, and is only rough.", "Excitations within a partly filled d shell can absorb light far below this gap.", "That is with the moments along c, and is only an estimate, since a magnet's band edges may be other states in the two methods.", "Coordinates of k are in the reciprocal axes of the conventional cell.", "The remaining notes are on the crystal's structure and ground state.", "r²SCAN+U+rVV10 can choose the wrong magnetic order, or give one to a crystal that really has none."], "caution": "The crystal's structure or ground state is in some doubt; see the notes after the results.", "structure": {"cell": {"a": 6.839, "c": 13.055}, "sites": [["K", "2b", 0, 0, 0], ["Bi", "2c", "1/3", "2/3", 0.25], ["Mn", "2d", "2/3", "1/3", 0.25], ["Cl", "12i", 0.0192, 0.3788, 0.6357]], "relaxed_in": "r²SCAN+U+rVV10 (U = 1.7 eV on Mn)", "starting_structure": "a calculated one from the Alexandria database"}, "values": {"band_gap_eV": 4.74, "gap_type": "indirect, but nearly direct", "valence_top_at": "near k = (0.67, −0.33, 0.42)", "conduction_bottom_at": "Γ", "least_direct_gap_eV": 4.76, "least_direct_gap_at": "Γ", "band_gap_with_spin_orbit_eV": 3.75, "sizes_of_the_largest_moments_within_atomic_spheres_μB": {"Mn": 4.51}}, "ground_state": {"method": "r²SCAN+U+rVV10", "program": "dft", "energy_above_hull_meV_per_atom": 17, "band_gap_eV": 4.03, "band_gap_with_spin_orbit_eV": 3.04, "magnetic_order": "ferromagnetic", "kind_of_order_is_decided_in_this_method": false}, "notes_on_the_results": {"notes": ["Both edges belong to the majority spin.", "The gap with spin–orbit coupling is HSE06's, less the 0.99 eV that the coupling takes from the gap in r²SCAN+U+rVV10 on this structure.", "The remaining notes are on the crystal's structure and ground state.", "The magnetic order is undecided, since the lowest states are too close to rank with confidence.", "The gap depends on the order: in r²SCAN+U+rVV10 and on the same k-points, another state, with opposed spins and no net moment, has a gap that is 0.06 eV wider."]}, "run_times": {"this_property": ["HSE06 single point with band energies (18 atoms, 12 k-points, bands at 5 k-points, spin-polarised): 57 s on 16 vCPUs (Intel Xeon)."]}}